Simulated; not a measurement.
{"formula": "Li3Y3SnS8", "space_group": "R-3m", "property": "refractive index and optical absorption", "method": {"name": "r²SCAN by independent particles, moved to HSE06's gap, without excitons, local fields, phonons or spin–orbit coupling", "program": "dft", "known_error": "In our tests on 54 crystals with direct gaps over 1.2 eV, it missed the refractive index measured below the gap by 3% on average, while Abbe numbers were about a quarter too high, and absorption near the edge was often only half the measured."}, "notes": ["The onsets share the error of HSE06's gap. In our tests on 150 semiconductors to which it gave 1 to 4 eV, HSE06 missed the measured gap by 0.3 eV on average, and was up to about 1 eV too narrow in ionic ones.", "The remaining notes are on the crystal's structure and ground state.", "The gap in r²SCAN is typically 20 to 30% too narrow, by our tests."], "caution": "Some of these results are doubtful; see the notes after them.", "structure": {"cell": {"a": 7.764, "c": 18.5}, "sites": [["Li", "9d", 0.5, 0, 0.5], ["Y", "9e", 0.5, 0, 0], ["Sn", "3a", 0, 0, 0], ["S", "6c", 0, 0, 0.251], ["S", "18h", 0.1568, 0.8432, 0.0809]], "relaxed_in": "r²SCAN", "starting_structure": "a calculated one from the Alexandria database"}, "values": {"refractive_index_at_long_wavelengths": 2.37, "electronic_permittivity": 5.61, "refractive_index_at_589_nm": 2.51, "refractive_index_at_589_nm_by_polarisation": {"across c": 2.57, "along c": 2.39}, "birefringence_at_long_wavelengths": 0.118, "birefringence_at_589_nm": 0.184, "abbe_number": null, "onset_of_direct_absorption_at_1_per_μm_eV": 1.86, "onset_above_band_gap_eV": 0.19, "onset_of_direct_absorption_at_10_per_μm_eV": 3.46, "direct_absorption_at_589_nm_per_μm": 1.5, "efficiency_of_an_ideal_solar_cell_0.5_μm_thick_by_direct_absorption_percent": 19.9}, "ground_state": {"method": "r²SCAN", "program": "dft", "energy_above_hull_meV_per_atom": 14, "magnetic_order": "none"}, "notes_on_the_results": {"notes": ["Every transition is moved up by 0.54 eV, which makes the least direct gap 1.70 eV, as in HSE06. The band gap in HSE06 is 1.68 eV, and without phonons nothing is absorbed between the two.", "The transition across r²SCAN's least direct gap, at Γ, is weak: its Kane energy 2|p|²/m is 0.29 eV, as a mean over polarisations (0.00 across c and 0.88 along c). The first transition at that point whose mean Kane energy is 1 eV or more lies 1.54 eV higher.", "Some polarisation reaches 1 per μm at 1.78 eV, and at 1.88 eV all of them do, a spread of 0.10 eV. By axis, it is first reached at 1.88 eV across c and 1.78 eV along c.", "Up to 9 eV, the mean ε₂, smoothed by 0.1 eV, has peaks of 4.7 at 4.5 eV and 11 at 6.9 eV.", "Light of 589 nm lies above the direct gap, so the index there is the real part of a complex one, which we haven't tested and which can change fast with the wavelength. The mean index rises by 0.0478 from 656 to 486 nm, for an Abbe number of 31.6, which doesn't count, since the crystal absorbs at or near those wavelengths.", "Sunlight (AM1.5G) offers 23.2 mA/cm² above the band gap of 1.68 eV, of which a film 500 nm thick on a mirror, with no reflection at its front, absorbs 15.8. With only the radiative loss of a perfect absorber with that gap, a film's efficiency would be 19.9%."]}, "run_times": {"this_property": ["HSE06 single point with band energies (15 atoms, 4×4×4 k-mesh, bands at 1 k-point): 29 s on 16 vCPUs (Intel Xeon).", "r²SCAN single point with independent-particle optics (15 atoms, 4×4×4 k-mesh, 128 bands, k·p interpolation between the k-points): 63 s on 4 vCPUs (Intel Xeon).", "r²SCAN single point with independent-particle optics (15 atoms, 4×4×4 k-mesh, 1 k-point for the optics, 37 empty bands): 21 s on 4 vCPUs (Intel Xeon).", "Together these used 13 vCPU-minutes."]}}